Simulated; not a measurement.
{"formula": "Gd2V2O7", "space_group": "Fd-3m", "property": "a calculation that gave no result", "of": {"calculation": "magnetocrystalline anisotropy", "settings": {"functional": "r2SCAN", "self-consistent": true}}, "method": {"name": "magnetocrystalline anisotropy, for the crystal as relaxed in r²SCAN+U (U = 1 eV on V)", "program": "dft"}, "notes": ["The remaining notes are on the crystal's structure and ground state.", "In our tests on oxides, the gap in r²SCAN with a U missed measured ones by 0.5 eV on average, and was about as often too wide as too narrow.", "r²SCAN+U can choose the wrong magnetic order, or give one to a crystal that really has none."], "caution": "The crystal's structure or ground state is in some doubt; see the notes after the results.", "structure": {"origin_choice": 2, "cell": {"a": 10.087}, "sites": [["Gd", "16c", 0, 0, 0], ["V", "16d", 0.5, 0.5, 0.5], ["O", "8a", 0.125, 0.125, 0.125], ["O", "48f", 0.4221, 0.125, 0.125]], "relaxed_in": "r²SCAN+U (U = 1 eV on V)", "starting_structure": "a calculated one from the Alexandria database"}, "ground_state": {"method": "r²SCAN+U", "program": "dft", "energy_above_hull_meV_per_atom": 61, "magnetic_order": "ferrimagnetic", "kind_of_order_is_decided_in_this_method": false}, "notes_on_the_results": {"notes": ["The anisotropy is not settled, since the spins' response to spin–orbit coupling comes out unstable. An unstable response may be the method's fault, or the calculated collinear order may be no minimum.", "The remaining notes are on the crystal's structure and ground state.", "Learned potentials relaxed some other structures of this formula and put them higher, and DFT didn't calculate them, so one may still be lower.", "The magnetic order is undecided, since the lowest states are too close to rank with confidence."]}, "run_times": {"this_calculation": ["r²SCAN single point with force-theorem magnetic anisotropy, stopped by an error, 3 runs (22 atoms, 4×4×4 k-mesh, spin-polarised): 58 s to 6.2 min each on 16 vCPUs (AMD EPYC), summing to 8.1 min."]}}